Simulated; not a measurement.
{"formula": "Mg2Pt3Zn", "space_group": "P-3m1", "property": "optical response and colour of a metal", "method": {"name": "r²SCAN", "program": "dft", "known_error": "In our tests on 21 metals, its reflectance near 633 nm missed the measured one by 4 percentage points in the median, but by 19 to 28 in copper, TiN and AuAl₂, and in an earlier test by 38 in VN."}, "notes": ["The spectrum is that of independent particles, without local fields or spin–orbit coupling. The free electrons' damping isn't calculated, but taken as 0.1 eV. The transitions between bands are smeared by 0.1 eV, and their lifetimes, which would smooth peaks and dips, are left out.", "A reflectance is a flat surface's at normal incidence, and the colour is that of its mirror reflection in daylight. They and ε are means over polarisations. The film is free-standing and has that mean ε, and the sunlight is AM1.5G. The sphere is far smaller than the wavelength, and a value for a range is a mean over photon energy.", "The lowest plasmon is taken as the first energy at which ε₁ rises through zero with an ε₂ under 2, or under 5 if that zero is sharp. The strongest peak of energy loss can lie far higher. Over 8 eV ε₁ often grazes zero, so the plasmon can be many eV wide, and another zero could have counted. Its energy hasn't been tested against measurement."], "caution": "The crystal's structure or ground state is in some doubt; see the notes after the results.", "values": {"unscreened_plasma_energy_of_free_electrons_eV": 6.99, "least_unscreened_plasma_energy_over_polarisations_eV": 6.9, "polarisation_of_plasmon_and_onset": "none, as they are those of the mean ε", "lowest_plasmon_eV": 16.77, "interband_onset_eV": null, "reflectance_percent": {"450 nm": 54, "550 nm": 60, "633 nm": 65, "650 nm": 66}, "permittivity_at_633_nm": {"ε1": -9.8, "ε2": 14}, "interband_ε2": {"0.5 eV": 41, "0.75 eV": 23, "1 eV": 16, "1.25 eV": 15, "1.5 eV": 16, "2 eV": 13, "3 eV": 9.4, "5 eV": 5.5}, "plasmonic_quality_−ε1/ε2_at_633_nm": 0.7, "colour_CIELAB": {"L*": 82, "a*": 2, "b*": 6, "C*": 6}, "sunlight_absorbed_by_an_opaque_piece_percent": 29, "daylight_through_a_10_nm_film_percent": 32, "width_of_hyperbolic_range_eV": 0.0, "absorption_of_a_small_sphere_in_water_um2_per_um3": {"400 to 700 nm": 21, "700 to 1350 nm": 4.4}, "mean_interband_ε2_from_800_to_2500_nm": 20}, "structure": {"cell": {"a": 4.391, "c": 5.36}, "sites": [["Mg", "2d", "1/3", "2/3", 0.1669], ["Pt", "1a", 0, 0, 0], ["Pt", "2d", "1/3", "2/3", 0.6621], ["Zn", "1b", 0, 0, 0.5]], "relaxed_in": "r²SCAN", "starting_structure": "a calculated one from the Alexandria database"}, "ground_state": {"method": "r²SCAN", "program": "dft", "energy_above_hull_meV_per_atom": 46, "magnetic_order": "none"}, "notes_on_the_results": {"notes": ["The free electrons' plasma energy is 6.99 eV (7.0 across c and 6.9 along c). The mean ε₁ first rises through zero at 6.72 eV, but with an ε₂ of 3.5 that is too damped to count as a plasmon. With such a loss a zero counts only if its width is under a fifth of its energy, and this one's width is 4.22 eV. The lowest zero that is sharp, or has little loss, is the plasmon at 16.77 eV.", "The mean ε₂ of the transitions between bands is already over 1 at 0.3 eV, the lowest energy that is looked at, so no onset is given. A clear window, in which it stays under 1 just above the plasmon, is looked for only where the plasmon lies under 5 eV.", "The absorption of a small sphere of it in water has no strong, clear peak between 0.5 and 5 eV, but rises to 77 μm² per μm³ by 5 eV. The sphere's plasmon needs ε₁ near −3.5 and a small ε₂.", "The remaining notes are on the crystal's structure and ground state.", "Another structure of this formula, one from Alexandria in space group Cmmm, lies 43 meV per atom below the crystal."]}, "run_times": {"this_property": ["r²SCAN single point with independent-particle optics (6 atoms, 800 k-points, 87 bands, k·p interpolation between the k-points): 69 s on 4 vCPUs (Intel Xeon)."]}}